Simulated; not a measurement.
{"formula": "TlBa4SbO8", "space_group": "Cmmm", "property": "Mössbauer parameters", "of": {"nucleus": "121Sb"}, "method": {"name": "r²SCAN", "program": "dft", "known_error": "In our tests its isomer shifts missed 16 measured ones by 0.5 mm/s on average, and its quadrupole couplings missed 83 measured ones of various elements, three of them Sb's, by 10% in the median."}, "notes": ["The parameters are for atoms at rest. Velocities are for the γ ray of 37.13 keV. The coupling is eQVzz, for the ground level's tabulated quadrupole moment Q of −543 mb (Stone, IAEA, INDC(NDS)-0833, 2021).", "The isomer shift is against InSb, from the density at the nucleus by a straight line that is fitted to the measured shifts of 16 sites. In our tests that line put InSb itself at +0.47 mm/s, and not at zero. How well it ranks similar crystals hasn't been tested.", "Spin–orbit coupling is left out, which can move the gradients at and beside Tl and Sb. In our tests it moved some heavy elements' by next to nothing, and Bi's in Bi₂Se₃ by over half.", "The remaining notes are on the crystal's structure and ground state.", "The gap in r²SCAN is typically 20 to 30% too narrow, by our tests."], "values": {"sites": {"Sb": {"isomer_shift_mm_per_s": 7.66, "quadrupole_coupling_mm_per_s": 0.05, "Vzz_1e21_V_per_m2": -0.118, "asymmetry": 0.47, "Vzz_axis": "along a"}}}, "structure": {"cell": {"a": 6.05, "b": 13.126, "c": 6.068}, "sites": [["Tl", "2a", 0, 0, 0], ["Ba", "4i", 0, 0.3567, 0], ["Ba", "4j", 0, 0.1448, 0.5], ["Sb", "2c", 0.5, 0, 0.5], ["O", "4i", 0, 0.1628, 0], ["O", "4j", 0, 0.3454, 0.5], ["O", "8o", 0.268, 0, 0.27]], "relaxed_in": "r²SCAN", "starting_structure": "a calculated one, made by putting other elements into a structure from the Materials Project or the Crystallography Open Database and relaxing it with the learned potential PET-OMat"}, "ground_state": {"method": "r²SCAN", "program": "dft", "energy_above_hull_meV_per_atom": 0, "magnetic_order": "none"}, "notes_on_the_results": {"notes": ["By Löwdin's projections, Sb's valence shell holds 0.96 s and 1.81 p electrons, of which the p orbital along the axis of Vzz holds 0.60 electrons, and the two across it 0.61 each on average. These counts move charge from anions to cations, so they compare only between sites with like neighbours, and to about 0.03 electron. In our tests an imbalance of under 0.2 electron followed the gradient poorly. In a few test crystals an s electron was worth about −19 mm/s of shift, and a p electron +1."]}, "run_times": {"this_property": ["r²SCAN single point with electric field gradients (14 atoms, 144 k-points): 22 s on 4 vCPUs (Intel Xeon).", "r²SCAN single point (14 atoms, 144 k-points): 30 s on 4 vCPUs (Intel Xeon).", "Together these used 3.5 vCPU-minutes."]}}